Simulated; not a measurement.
{"material": "β-Al₀.₂₅Ga₁.₇₅O₃/β-AlIn₀.₂₅Ga₀.₇₅O₃ on β-Ga₂O₃(001)", "family": "junctions of β-Ga₂O₃'s alloys", "design": {"substrate": "beta-Ga2O3", "face": "001", "first": "beta-Al0.25Ga1.75O3", "second": "beta-AlIn0.25Ga0.75O3"}, "junction": "β-Al₀.₂₅Ga₁.₇₅O₃/β-AlIn₀.₂₅Ga₀.₇₅O₃ on β-Ga₂O₃(001)", "structure": "β-gallia", "substrate": "β-Ga₂O₃", "face": "(001)", "method": {"program": "dft", "version": "0.2.0 for most permittivities and relaxations of superlattices", "settings": "PAW at 520 eV. Each layer is relaxed in r²SCAN as a strained bulk crystal. Its band edges are those of a dielectric-dependent hybrid, which is PBE0 with its share of exact exchange set once to the inverse of the layer's electronic permittivity in r²SCAN. r²SCAN adds the shifts from a finer k-mesh and from spin–orbit coupling. The potentials at the atoms of an r²SCAN superlattice line up the two layers, whose middles are held while the interfaces relax, and the barriers are the mean of its two interfaces'."}, "check_against_measurements": {"summary": "The barrier for electrons was compared with 10 measured junctions of β-(Al,Ga)₂O₃ on β-Ga₂O₃ (Bhuiyan et al., 2020, 2021 and 2023; Wakabayashi et al., 2018), each a valence offset from photoemission plus measured gaps, with up to 52% Al, which was rounded to eighths. Its mean error was 0.07 eV in a value and 0.12 eV in a change between two junctions, but nine of the ten come from one laboratory and are uncertain by 0.15 to 0.2 eV, and four are on (100), which isn't offered here since its calculated value depends by up to 0.2 eV on where the alloy's cell is cut. The barrier for holes, on which the type of alignment rests, failed its check, and the face's effect, alloys with In or more Al, other substrates and the gaps are unchecked.", "properties": {"barrier for electrons": {"bar": "met", "least_change_taken_as_resolved": "0.2 eV"}}, "failed": {"barrier for holes": "an error in a change of 0.133 eV, against a bar of 0.06 and 0.125 for predicting no change"}}, "warnings": "An alloy is one small ordered cell, the interfaces are undoped, and the atoms don't vibrate. Whether a layer could be grown, or would relax its strain, separate or take another structure, is untested.", "definitions": "The barrier for electrons is the second layer's conduction edge less the first's, and that for holes is the first's valence edge less the second's. Of the four methods, the last is the result, and the only one that the check against measurements speaks of. The substrate only sets the lattice in the plane. Strain is positive under tension, against a lattice that in an alloy is interpolated linearly between calculated ones.", "barriers_from_the_first_layer_into_the_second_eV": {"r²SCAN": {"electrons": 0.338, "holes": -0.056}, "HSE06": {"electrons": 0.282, "holes": -0.037}, "dielectric-dependent hybrid": {"electrons": 0.362, "holes": 0.113}, "that hybrid with spin–orbit coupling": {"electrons": 0.362, "holes": 0.113}}, "calculated_alignment": "straddling (type I)", "layers": [{"material": "β-Al₀.₂₅Ga₁.₇₅O₃", "is_an_ordered_model_of_an_alloy": true, "strains_along_the_cell_vectors_in_the_plane_percent": [0.46, 0.53], "principal_strains_in_the_plane_percent": [0.46, 0.53], "strain_along_the_growth_percent": -0.31, "mean_bonds_A": {"Al–O": 1.949, "Ga–O": 1.999, "Ga–O in tetrahedra": 1.846}, "electronic_permittivity_r2scan": 3.67, "share_of_exact_exchange": 0.272, "orbitals_of_the_edges_r2scan": {"valence": {"O 2p": 0.985, "Ga 4p": 0.006, "Ga 3d": 0.006}, "conduction": {"O 2s": 0.313, "O 2p": 0.026, "Al 3s": 0.04, "Ga 4s": 0.609, "Ga 4p": 0.011}}, "gap_eV": {"r²SCAN": 3.146, "HSE06": 4.284, "dielectric-dependent hybrid": 5.231, "that hybrid with spin–orbit coupling": 5.231}, "structure_before_relaxing_A": {"symbols": ["O", "O", "O", "O", "O", "O", "O", "O", "O", "O", "O", "O", "Al", "Ga", "Ga", "Ga", "Ga", "Ga", "Ga", "Ga"], "cell": [[12.254, 0.0, 0.0], [0.0, 3.039, 0.0], [-1.379751, 0.0, 5.600458]], "positions": [[1.870137, 0.0, 0.61605], [7.997137, 1.5195, 0.61605], [5.723388, 0.0, 1.439318], [11.850388, 1.5195, 1.439318], [9.531107, 0.0, 2.4474], [3.404107, 1.5195, 2.4474], [1.343142, 0.0, 3.153058], [7.470142, 1.5195, 3.153058], [5.150861, 0.0, 4.16114], [-0.976139, 1.5195, 4.16114], [9.004112, 0.0, 4.984407], [2.877112, 1.5195, 4.984407], [7.654398, 0.0, 1.758544], [1.527398, 1.5195, 1.758544], [3.219851, 0.0, 3.841914], [9.346851, 1.5195, 3.841914], [10.868291, 0.0, 1.148094], [4.741291, 1.5195, 1.148094], [0.005958, 0.0, 4.452364], [6.132958, 1.5195, 4.452364]]}, "structure_after_relaxing_A": {"symbols": ["O", "O", "O", "O", "O", "O", "O", "O", "O", "O", "O", "O", "Al", "Ga", "Ga", "Ga", "Ga", "Ga", "Ga", "Ga"], "cell": [[12.254, 0.0, 0.0], [0.0, 3.039, 0.0], [-1.396486, 0.0, 5.599711]], "positions": [[1.843575, 0.0, 0.601526], [7.944416, 1.5195, 0.662049], [5.793474, 0.0, 1.457774], [11.838712, 1.5195, 1.433347], [9.459689, 0.0, 2.403429], [3.411451, 1.5195, 2.442727], [1.345476, 0.0, 3.159349], [7.452186, 1.5195, 3.119068], [5.154377, -0.0, 4.171498], [-1.017407, 1.5195, 4.142018], [8.970772, 0.0, 4.974599], [2.899218, 1.5195, 5.010889], [7.633197, -0.0, 1.765073], [1.512568, 1.5195, 1.756513], [3.24458, 0.0, 3.853358], [9.325012, 1.5195, 3.817096], [10.842099, -0.0, 1.146138], [4.790543, 1.5195, 1.178612], [-0.018542, 0.0, 4.432052], [6.149741, 1.5195, 4.47]]}}, {"material": "β-AlIn₀.₂₅Ga₀.₇₅O₃", "is_an_ordered_model_of_an_alloy": true, "strains_along_the_cell_vectors_in_the_plane_percent": [0.34, 0.6], "principal_strains_in_the_plane_percent": [0.34, 0.6], "strain_along_the_growth_percent": 0.02, "mean_bonds_A": {"In–O": 2.133, "Al–O": 1.958, "Ga–O in tetrahedra": 1.843, "Al–O in tetrahedra": 1.798}, "electronic_permittivity_r2scan": 3.4, "share_of_exact_exchange": 0.294, "orbitals_of_the_edges_r2scan": {"valence": {"O 2p": 0.98, "Al 3p": 0.007}, "conduction": {"O 2s": 0.285, "O 2p": 0.09, "In 5s": 0.163, "Al 3s": 0.141, "Al 3p": 0.008, "Ga 4s": 0.298, "Ga 4p": 0.011}}, "gap_eV": {"r²SCAN": 3.428, "HSE06": 4.528, "dielectric-dependent hybrid": 5.705, "that hybrid with spin–orbit coupling": 5.706}, "structure_before_relaxing_A": {"symbols": ["O", "O", "O", "O", "O", "O", "O", "O", "O", "O", "O", "O", "In", "Al", "Al", "Al", "Ga", "Ga", "Al", "Ga"], "cell": [[12.254, 0.0, 0.0], [0.0, 3.039, 0.0], [-1.336968, 0.0, 5.59338]], "positions": [[1.874844, 0.0, 0.615272], [8.001844, 1.5195, 0.615272], [5.734383, 0.0, 1.437499], [11.861383, 1.5195, 1.437499], [9.549803, 0.0, 2.444307], [3.422803, 1.5195, 2.444307], [1.367229, 0.0, 3.149073], [7.494229, 1.5195, 3.149073], [5.182649, 0.0, 4.155881], [-0.944351, 1.5195, 4.155881], [9.042189, 0.0, 4.978108], [2.915189, 1.5195, 4.978108], [7.667832, 0.0, 1.756321], [1.540832, 1.5195, 1.756321], [3.2492, 0.0, 3.837059], [9.3762, 1.5195, 3.837059], [10.877062, 0.0, 1.146643], [4.750062, 1.5195, 1.146643], [0.039971, 0.0, 4.446737], [6.166971, 1.5195, 4.446737]]}, "structure_after_relaxing_A": {"symbols": ["O", "O", "O", "O", "O", "O", "O", "O", "O", "O", "O", "O", "In", "Al", "Al", "Al", "Ga", "Ga", "Al", "Ga"], "cell": [[12.254, 0.0, 0.0], [0.0, 3.039, 0.0], [-1.364949, 0.0, 5.610081]], "positions": [[1.808498, -0.0, 0.628786], [8.062343, 1.5195, 0.449334], [5.549561, -0.0, 1.362274], [11.947507, 1.5195, 1.499186], [9.696151, 0.0, 2.585628], [3.280902, 1.5195, 2.424053], [1.323047, 0.0, 3.18944], [7.573299, 1.5195, 3.324732], [5.024516, -0.0, 4.069079], [-0.863405, 1.5195, 4.240755], [9.226523, 0.0, 5.025425], [2.862748, 1.5195, 4.87673], [7.638249, 0.0, 1.789975], [1.497318, 1.5195, 1.775201], [3.146693, -0.0, 3.775803], [9.518249, 1.5195, 3.940424], [10.962778, 0.0, 1.209704], [4.560735, 1.5195, 1.061605], [0.041954, 0.0, 4.493204], [6.032838, 1.5195, 4.379474]]}}], "superlattice": {"thicknesses_A": {"β-Al₀.₂₅Ga₁.₇₅O₃": 14.0, "β-AlIn₀.₂₅Ga₀.₇₅O₃": 14.0}, "atoms_held": [1, 4, 7, 10, 13, 16, 19, 21, 23, 25, 26, 28, 31, 34, 37, 39, 41, 44, 46, 48, 51, 53, 54, 56, 58, 60, 63, 66, 69, 72, 75, 78, 80, 82, 85, 88, 91, 93, 95, 98], "structure_before_relaxing_A": {"symbols": ["O", "O", "O", "O", "O", "O", "O", "O", "O", "O", "O", "O", "O", "O", "O", "O", "O", "O", "O", "O", "O", "O", "O", "O", "O", "O", "O", "O", "O", "O", "Al", "Al", "Al", "Ga", "Ga", "Ga", "Ga", "Ga", "Ga", "Ga", "Ga", "Ga", "Ga", "Ga", "Ga", "Ga", "Ga", "Ga", "Ga", "Ga", "O", "O", "O", "O", "O", "O", "O", "O", "O", "O", "O", "O", "O", "O", "O", "O", "O", "O", "O", "O", "O", "O", "O", "O", "O", "O", "O", "O", "O", "O", "In", "In", "Al", "Al", "Al", "Al", "Al", "Al", "Al", "Al", "Ga", "Ga", "Ga", "Ga", "Al", "Al", "Al", "Ga", "Ga", "Ga"], "cell": [[12.254, 0.0, 0.0], [0.0, 3.039, 0.0], [5.350412, 0.0, 28.02448]], "positions": [[1.843575, 0.0, 0.601526], [12.701089, 0.0, 6.201237], [11.304603, 0.0, 11.800948], [7.944416, 1.5195, 0.662049], [6.54793, 1.5195, 6.26176], [5.151444, 1.5195, 11.861471], [5.793474, 0.0, 1.457774], [4.396988, 0.0, 7.057485], [3.000502, 0.0, 12.657196], [11.838712, 1.5195, 1.433347], [10.442226, 1.5195, 7.033058], [9.04574, 1.5195, 12.632769], [9.459689, 0.0, 2.403429], [8.063203, 0.0, 8.00314], [6.666717, 0.0, 13.602851], [3.411451, 1.5195, 2.442727], [2.014965, 1.5195, 8.042438], [12.872479, 1.5195, 13.642149], [1.345476, 0.0, 3.159349], [12.20299, 0.0, 8.75906], [7.452186, 1.5195, 3.119068], [6.0557, 1.5195, 8.718779], [5.154377, 0.0, 4.171498], [3.757891, 0.0, 9.771209], [11.236593, 1.5195, 4.142018], [9.840107, 1.5195, 9.741729], [8.970772, 0.0, 4.974599], [7.574286, 0.0, 10.57431], [2.899218, 1.5195, 5.010889], [13.756732, 1.5195, 10.6106], [7.633197, 0.0, 1.765073], [6.236711, 0.0, 7.364784], [4.840225, 0.0, 12.964495], [1.512568, 1.5195, 1.756513], [12.370082, 1.5195, 7.356224], [10.973596, 1.5195, 12.955935], [3.24458, 0.0, 3.853358], [1.848094, 0.0, 9.453069], [9.325012, 1.5195, 3.817096], [7.928526, 1.5195, 9.416807], [10.842099, 0.0, 1.146138], [9.445613, 0.0, 6.745849], [8.049127, 0.0, 12.34556], [4.790543, 1.5195, 1.178612], [3.394057, 1.5195, 6.778323], [14.251571, 1.5195, 12.378034], [12.235458, 0.0, 4.432052], [10.838972, 0.0, 10.031763], [6.149741, 1.5195, 4.47], [4.753255, 1.5195, 10.069711], [9.888809, 0.0, 17.433104], [8.52386, 0.0, 23.043185], [3.888654, 1.5195, 17.253652], [14.777705, 1.5195, 22.863733], [13.629872, 0.0, 18.166592], [12.264923, 0.0, 23.776673], [7.773818, 1.5195, 18.303504], [6.408869, 1.5195, 23.913585], [5.522462, 0.0, 19.389946], [16.411513, 0.0, 25.000027], [11.361213, 1.5195, 19.228371], [9.996264, 1.5195, 24.838452], [10.768307, 0.0, 14.383677], [9.403358, 0.0, 19.993758], [8.038409, 0.0, 25.603839], [4.764559, 1.5195, 14.518969], [15.65361, 1.5195, 20.12905], [14.288661, 1.5195, 25.739131], [14.469776, 0.0, 15.263316], [13.104827, 0.0, 20.873397], [11.739878, 0.0, 26.483478], [8.581855, 1.5195, 15.434992], [7.216906, 1.5195, 21.045073], [5.851957, 1.5195, 26.655154], [6.417783, 0.0, 16.219662], [5.052834, 0.0, 21.829743], [15.941885, 0.0, 27.439824], [12.308008, 1.5195, 16.070967], [10.943059, 1.5195, 21.681048], [9.57811, 1.5195, 27.291129], [15.71856, 0.0, 18.594293], [14.353611, 0.0, 24.204374], [9.577629, 1.5195, 18.579519], [8.21268, 1.5195, 24.1896], [12.591953, 0.0, 14.97004], [11.227004, 0.0, 20.580121], [9.862055, 0.0, 26.190202], [6.709509, 1.5195, 15.134661], [5.34456, 1.5195, 20.744742], [16.233611, 1.5195, 26.354823], [6.789089, 0.0, 18.014022], [5.42414, 0.0, 23.624103], [12.641046, 1.5195, 17.865923], [11.276097, 1.5195, 23.476004], [9.487214, 0.0, 15.687441], [8.122265, 0.0, 21.297522], [6.757316, 0.0, 26.907603], [3.224098, 1.5195, 15.573711], [14.113149, 1.5195, 21.183792], [12.7482, 1.5195, 26.793873]]}, "structure_after_relaxing_A": {"symbols": ["O", "O", "O", "O", "O", "O", "O", "O", "O", "O", "O", "O", "O", "O", "O", "O", "O", "O", "O", "O", "O", "O", "O", "O", "O", "O", "O", "O", "O", "O", "Al", "Al", "Al", "Ga", "Ga", "Ga", "Ga", "Ga", "Ga", "Ga", "Ga", "Ga", "Ga", "Ga", "Ga", "Ga", "Ga", "Ga", "Ga", "Ga", "O", "O", "O", "O", "O", "O", "O", "O", "O", "O", "O", "O", "O", "O", "O", "O", "O", "O", "O", "O", "O", "O", "O", "O", "O", "O", "O", "O", "O", "O", "In", "In", "Al", "Al", "Al", "Al", "Al", "Al", "Al", "Al", "Ga", "Ga", "Ga", "Ga", "Al", "Al", "Al", "Ga", "Ga", "Ga"], "cell": [[12.254, 0.0, 0.0], [0.0, 3.039, 0.0], [5.350412, 0.0, 28.02448]], "positions": [[1.823212, 0.0, 0.54006], [12.701089, 0.0, 6.201237], [11.282074, -0.0, 11.828042], [7.896174, 1.5195, 0.655004], [6.54793, 1.5195, 6.26176], [5.193447, 1.5195, 11.879804], [5.769403, 0.0, 1.425277], [4.396988, 0.0, 7.057485], [3.031432, 0.0, 12.686875], [11.850686, 1.5195, 1.491769], [10.442226, 1.5195, 7.033058], [9.036924, 1.5195, 12.638713], [9.44787, -0.0, 2.391264], [8.063203, 0.0, 8.00314], [6.722532, -0.0, 13.690303], [3.406667, 1.5195, 2.411134], [2.014965, 1.5195, 8.042438], [12.858641, 1.5195, 13.657024], [1.351597, 0.0, 3.155002], [12.20299, 0.0, 8.75906], [7.444589, 1.5195, 3.114602], [6.0557, 1.5195, 8.718779], [5.152605, 0.0, 4.163863], [3.757891, 0.0, 9.771209], [11.228816, 1.5195, 4.157838], [9.840107, 1.5195, 9.741729], [8.970772, 0.0, 4.974599], [7.572814, -0.0, 10.583295], [2.899218, 1.5195, 5.010889], [13.766999, 1.5195, 10.625073], [7.608513, -0.0, 1.768076], [6.236711, 0.0, 7.364784], [4.900276, 0.0, 13.002052], [1.523883, 1.5195, 1.720744], [12.370082, 1.5195, 7.356224], [10.945376, 1.5195, 12.99004], [3.236344, 0.0, 3.843034], [1.848094, 0.0, 9.453069], [9.323606, 1.5195, 3.81438], [7.928526, 1.5195, 9.416807], [10.869835, 0.0, 1.172968], [9.445613, 0.0, 6.745849], [8.04436, -0.0, 12.358284], [4.7655, 1.5195, 1.121975], [3.394057, 1.5195, 6.778323], [14.257582, 1.5195, 12.393975], [12.235458, 0.0, 4.432052], [10.839429, -0.0, 10.046534], [6.149741, 1.5195, 4.47], [4.759599, 1.5195, 10.083525], [9.86288, -0.0, 17.417782], [8.52386, 0.0, 23.043185], [3.930685, 1.5195, 17.245986], [14.777705, 1.5195, 22.863733], [13.629872, 0.0, 18.166592], [12.260621, 0.0, 23.7658], [7.773818, 1.5195, 18.303504], [6.418205, 1.5195, 23.92228], [5.522462, 0.0, 19.389946], [16.394531, 0.0, 24.978501], [11.361213, 1.5195, 19.228371], [10.014171, 1.5195, 24.859873], [10.788908, -0.0, 14.429158], [9.403358, 0.0, 19.993758], [8.067203, 0.0, 25.619031], [4.753773, 1.5195, 14.357336], [15.65361, 1.5195, 20.12905], [14.279305, 1.5195, 25.772795], [14.518467, 0.0, 15.312759], [13.104827, 0.0, 20.873397], [11.799555, 0.0, 26.512921], [8.532035, 1.5195, 15.374814], [7.216906, 1.5195, 21.045073], [5.822618, 1.5195, 26.619306], [6.38338, -0.0, 16.180963], [5.052834, 0.0, 21.829743], [15.897489, -0.0, 27.402783], [12.329061, 1.5195, 16.081902], [10.943059, 1.5195, 21.681048], [9.679723, 1.5195, 27.354429], [15.71856, 0.0, 18.594293], [14.328641, -0.0, 24.216381], [9.577629, 1.5195, 18.579519], [8.232985, 1.5195, 24.198187], [12.654424, 0.0, 15.001548], [11.227004, 0.0, 20.580121], [9.911336, 0.0, 26.235767], [6.625968, 1.5195, 15.069965], [5.34456, 1.5195, 20.744742], [16.205739, 1.5195, 26.32671], [6.777761, 0.0, 17.990304], [5.42414, 0.0, 23.624103], [12.648777, 1.5195, 17.872296], [11.276097, 1.5195, 23.476004], [9.444272, -0.0, 15.677191], [8.122265, 0.0, 21.297522], [6.733856, 0.0, 26.84799], [3.298939, 1.5195, 15.54113], [14.113149, 1.5195, 21.183792], [12.782855, 1.5195, 26.912234]]}}, "run_times": ["r²SCAN relaxation of a strained layer in the DFT code, 2 runs (20 atoms): 27 to 57 s each on 16 vCPUs (AMD EPYC, Intel Xeon).", "r²SCAN bands and permittivity of a strained layer in the DFT code, 2 runs (20 atoms): 83 to 188 s each on 16 vCPUs (AMD EPYC).", "r²SCAN, HSE06, dielectric-dependent hybrid and spin–orbit levels of a strained layer in the DFT code, 2 runs (20 atoms): 96 to 134 s each on 16 vCPUs (AMD EPYC, Intel Xeon).", "r²SCAN relaxation of the superlattice (100 atoms): 114 s on 16 vCPUs (Intel Xeon)."]}